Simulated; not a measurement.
{"formula": "C12H9Br3N2Zn", "space_group": "P-1", "property": "Bader charges", "method": {"name": "r²SCAN+rVV10, with Bader's analysis of the density", "program": "our DFT code", "known_error": "In our tests on over 100 crystals, our DFT code's and VASP's mean charges of an element differed by 0.01 e in the median, and by about 0.3 e at most, in perchlorates, where our DFT code's match a calculation with all the electrons."}, "notes": ["Sites are numbered by element in the order of the structure's list, and are given only where an element's atoms differ by 0.05 e or more.", "A Bader charge is not an oxidation state: in a salt it's usually smaller, and in an alloy it also counts how the atoms share the space.", "Our own script averages the atoms' charges, and gives any maximum of the density on a bond between two like atoms of a non-metal or metalloid to those atoms.", "The remaining notes are on the crystal's structure and ground state.", "In a crystal of molecules, the gap in r²SCAN+rVV10 was typically 35 to 45% narrower than by G₀W₀ in our tests."], "values": {"mean_charges_e": {"N": -1.35, "H": 0.1, "Zn": 1.1, "C": 0.16, "Br": -0.43}, "charges_of_unlike_sites_e": {"H1": 0.11, "H2": 0.09, "H3": 0.11, "H4": 0.12, "H5": 0.09, "H6": 0.12, "H7": 0.06, "H8": 0.11, "H9": 0.11, "C1": 0.0, "C2": 0.54, "C3": -0.02, "C4": 0.01, "C5": 0.52, "C6": 0.68, "C7": -0.02, "C8": 0.38, "C9": -0.03, "C10": 0.03, "C11": 0.01, "C12": -0.12, "Br1": -0.58, "Br2": -0.62, "Br3": -0.07}, "mean_basin_volumes_Å3": {"N": 13.8, "H": 6.1, "Zn": 12.9, "C": 10.4, "Br": 38.6}}, "structure": {"cell": {"a": 7.6, "b": 8.677, "c": 10.874, "alpha": 88.53, "beta": 72.29, "gamma": 87.12}, "sites": [["N", "2i", 0.0494, 0.0209, 0.2396], ["N", "2i", 0.2503, 0.9415, -0.0003], ["H", "2i", 0.0285, 0.4383, 0.3582], ["H", "2i", 0.1361, 0.0329, 0.5859], ["H", "2i", 0.1606, 0.7644, 0.4999], ["H", "2i", 0.2306, 0.3658, 0.1398], ["H", "2i", 0.2626, 0.6554, 0.926], ["H", "2i", 0.3565, 0.1622, 0.9751], ["H", "2i", 0.3998, -0.007, 0.4223], ["H", "2i", 0.4385, 0.1106, 0.7889], ["H", "2i", 0.4237, 0.5522, 0.71], ["Zn", "2i", 0.105, 0.8091, 0.155], ["C", "2i", 0.034, 0.3207, 0.3256], ["C", "2i", 0.0582, 0.9406, 0.6429], ["C", "2i", 0.0707, 0.7914, 0.5961], ["C", "2i", 0.1479, 0.2808, 0.2035], ["C", "2i", 0.152, 0.1296, 0.1633], ["C", "2i", 0.2644, 0.0799, 0.0357], ["C", "2i", 0.3388, 0.7322, 0.8501], ["C", "2i", 0.3446, 0.8889, 0.8749], ["C", "2i", 0.4376, 0.9877, 0.775], ["C", "2i", 0.4289, 0.6735, 0.7286], ["C", "2i", 0.4708, 0.0708, 0.3459], ["C", "2i", 0.4742, 0.2276, 0.3679], ["Br", "2i", 0.1274, 0.3452, 0.8637], ["Br", "2i", 0.319, 0.6671, 0.2358], ["Br", "2i", 0.3471, 0.3045, 0.5347]], "relaxed_in": "r²SCAN+rVV10", "starting_structure": "a measured one from the Crystallography Open Database"}, "ground_state": {"method": "r²SCAN+rVV10", "program": "our DFT code", "energy_above_hull_meV_per_atom": 248, "magnetic_order": "none"}, "run_times": {"this_property": ["Our DFT code, r²SCAN+rVV10 single point with Bader charges (54 atoms, 72 k-points): 37 s on 16 vCPUs (AMD EPYC)."]}}